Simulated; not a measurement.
{"step": "Hf(NH)Cl2* → HfNCl2* + H*", "face": "HfN(100)", "about": "Part of a network of reactions for the thermal atomic layer deposition of HfN on itself. The slab was cut from the crystal at rev-vdW-DF2's lattice (a = 4.529 Å), and is 6.9 Å thick, with its lowest 50% of atoms held and Hf and N outermost. In rev-vdW-DF2 it had the lowest surface energy of 6 endings with the film's own formula, of 6 low-index faces that aren't polar, each in its smallest cell. In rev-vdW-DF2's tests of this slab with Cl, CO and an adatom, a finer k-mesh than the energies' moved an energy of adsorption by up to 0.02 eV (1.1%), a wider cell (where the site was the same) by 0.01 eV (0.6%), and more held layers by 0.07 eV (3.0%), where the percentages are of those energies' mean size. Its low work function can bring the program's warning of density in the vacuum, but 7.5 Å more vacuum moved the energies of NH₃, NH₂ and Br by at most 0.001 eV (0.1% of their binding). Vibrations are taken on a rigid slab, so by the reduced mass the stretch of a bond to one of its N, other than H's, can be a quarter or more too low.", "method": "Plane-wave PAW DFT in our DFT code. rev-vdW-DF2 made the structures and vibrations, from starts that learned potentials proposed, and r²SCAN+rVV10, optB88-vdW and RPBE are single points on those structures. optB88-vdW is close kin to rev-vdW-DF2, so their agreement shows little, and RPBE has no dispersion, so it binds large fragments too weakly. A star marks what is adsorbed. Each fragment is alone in its cell on a clean face, where a film that grows is crowded and rough. Energies are electronic, with no zero-point energy unless they say so. The slab is Hf40N40, with its lowest 40 atoms held, in a cell of 1.03 nm² by 22.5 Å, with a dipole correction. Its k-mesh is 2×2 shifted for structures and 3×3 for energies, which are extrapolated from a Gaussian smearing of 0.2 eV. Each energy had a search for lower electronic states. rev-vdW-DF2's also tested for a magnet, and the other methods have spin only where it found one. Wavenumbers are with the slab held still, so by the reduced mass the stretch of a bond to one of its atoms is too low, by up to about half where that atom is much the lighter. Reactants and products are each at their lowest found, and apart, from runs that aren't among those timed here. Atoms count as bonded within 1.22 times the sum of their covalent radii plus 0.1 Å, and hollows of different stacking aren't told apart.", "search": "The learned potential PET-MAD began 18 scans and 40 guesses with the bonds half made, and refined the lowest, which it also tried at 24 other places. Another learned potential climbed from 32 copies of the lowest tops. DFT tried 1 of the lowest paths, and a lower one may exist. Moves between sites and conformers are taken to be faster than the step. One calculator jumped between all these structures, which is the likely cause of any warning on its trajectory's energy.", "known_errors": ["Against 15 barriers of small molecules on Ru, Rh, Ir and NiAl, derived from measurements (three are those of functionals that match molecular beams, one of them RPBE), the mean absolute error was 0.41 eV (46% of the mean size) in rev-vdW-DF2, 0.50 (55%) in r²SCAN+rVV10, 0.35 (39%) in optB88-vdW and 0.16 (18%) in RPBE. On average rev-vdW-DF2 put the 7 from the gas 0.56 eV (77%) too low, the 5 splittings on the surface 0.29 eV (31%) too low and the 3 recombinations 0.28 eV (22%) too high. In rev-vdW-DF2, 29 differences between them of over 0.2 eV (0.87 on average) were 58% off, and 86% had the right sign. So rev-vdW-DF2 missed our pass mark (0.2 eV and 25%, with differences under 50% off and 85% right in sign). RPBE met it. Trends between faces are barely tested. No measured case had a halogen, a precursor or a large ligand, or was on Mo or a silicide.", "In all 26 whole reactions that were checked against tabulated enthalpies (of metal halides, carbonyls and RuO₄), all four methods put the way from the gaseous precursor to the film too far uphill, by a mean 1.6 to 1.9 eV a molecule (47% to 57% of the mean size). Their spread doesn't show this error, and how it's shared among the steps is unknown.", "A random 162 steps were searched again on PET-MAD alone, about three times as hard and from another seed. In rev-vdW-DF2 its top was over 0.1 eV lower (about 14% of a typical barrier) in 24, and that much higher in 11. Only 10 of the lower ones were converged saddles that lead to the products, and those were at most 0.5 eV lower.", "As a test of the program alone, VASP made r²SCAN+rVV10 single points on the same structures for 1099 steps of smaller fragments without spin. Its barriers differed from our DFT code's by a mean 0.004 eV (0.6% of their mean size), and by at most 0.03."], "outcome": "The top is a saddle that was converged on DFT's forces, with a negative curvature along its mode. DFT relaxations from its two sides gave the structures before and after it. Those could stop at 0.05 eV/Å, so either may be a shelf and no true minimum.", "top_above_the_reactants_eV": {"rev-vdW-DF2": 0.98, "r²SCAN+rVV10": 1.02, "optB88-vdW": 0.99, "RPBE": 1.03, "range": "0.05 eV, 5% of their mean size (0.04 eV without RPBE)"}, "reaction_energy_eV": {"rev-vdW-DF2": 0.0, "r²SCAN+rVV10": -0.06, "optB88-vdW": -0.11, "RPBE": -0.09, "range": "0.11 eV, of values near zero (0.11 eV without RPBE)", "signs": "too near zero to tell"}, "rates": {"about": "By transition-state theory, at kT/h over the highest in free energy of the top and the two sides, with no tunnelling, diffusion or count of equivalent paths. Where two fragments meet, a constant is per site, and is to be multiplied by both coverages. The adsorbate's atoms vibrate harmonically on a rigid slab, with imaginary modes and those under 50 cm⁻¹ raised to that, which understates the entropy of what is loosely bound.", "°C": [200, 300, 400], "forward": {"rev-vdW-DF2_zero_point_change_to_the_top_eV": -0.12, "rev-vdW-DF2_prefactor_over_the_top_at_300_°C_per_s": "4.0e+12", "log10_rate_constant_per_s": {"rev-vdW-DF2": [3.5, 5.1, 6.2], "r²SCAN+rVV10": [3.0, 4.7, 5.9], "optB88-vdW": [3.4, 5.0, 6.1], "RPBE": [2.9, 4.6, 5.8], "range": [0.6, 0.5, 0.4], "range_without_RPBE": [0.5, 0.4, 0.3]}}, "backward": {"rev-vdW-DF2_zero_point_change_to_the_top_eV": -0.02, "rev-vdW-DF2_prefactor_over_the_top_at_300_°C_per_s": "6.9e+12", "log10_rate_constant_per_s": {"rev-vdW-DF2": [2.5, 4.4, 5.7], "r²SCAN+rVV10": [1.4, 3.5, 4.9], "optB88-vdW": [1.3, 3.3, 4.8], "RPBE": [1.0, 3.1, 4.6], "range": [1.5, 1.3, 1.1], "range_without_RPBE": [1.2, 1.1, 0.9]}}}, "in_rev-vdW-DF2": {"apart": {"Hf(NH)Cl2*": "Hf to 4 Hf and 1 N; Cl to 1 Hf (×2); N to 1 Hf", "HfNCl2*": "Hf to 4 Hf and 1 N; Cl to 1 Hf (×2); N to 1 Hf", "H*": "H to 1 Hf"}, "along_the_path": {"before": {"eV_against_the_top_on_the_structures_mesh": -0.91, "parting_N4–H5_Å": 1.02, "bonded": "Hf to 4 Hf and 1 N; Cl to 1 Hf (×2); N to 1 Hf"}, "top": {"eV_against_the_top_on_the_structures_mesh": 0.0, "parting_N4–H5_Å": 1.38, "bonded": "Hf to 4 Hf and 1 N; Cl to 1 Hf (×2); N to 1 Hf"}, "after": {"eV_against_the_top_on_the_structures_mesh": -1.68, "parting_N4–H5_Å": 2.85, "bonded": "Hf to 4 Hf and 1 N; Cl to 1 Hf (×2); N to 1 Hf; H to 1 Hf"}}, "at_the_top": {"bonds_to_the_slab_Å": {"Hf1–N(s)": [2.1], "Hf1–Hf(s)": [3.04, 3.16, 3.22, 3.27], "Cl2–Hf(s)": [2.61], "Cl3–Hf(s)": [2.62], "N4–Hf(s)": [2.07]}, "own_bonds_Å": {"Hf1–Cl2": 2.58, "Hf1–Cl3": 2.64, "Hf1–N4": 1.93, "Hf1–H5": 1.97}, "bader_charge_e": -1.16, "bader_charges_e": {"Hf1": 1.79, "Cl2": -0.72, "Cl3": -0.74, "N4": -1.33, "H5": -0.15}, "work_function_eV": {"clean": 2.87, "with_it": 3.9}, "d_band_centre_of_the_bonded_atoms_when_clean_eV": 1.44, "largest_move_of_a_slab_atom_Å": 0.29, "wavenumbers_cm-1": "1301i 69 79 93 113 156 164 180 231 238 244 516 728 790 1476", "structure_Å": "Hf1 0.00 0.00 2.13; Cl2 2.38 -0.90 2.56; Cl3 1.06 2.38 2.58; N4 -1.22 -1.49 2.11; H5 -1.94 -0.32 2.00; Hf(s) 1.12 2.18 -0.04; Hf(s) 2.17 -0.97 -0.04; Hf(s) -2.03 1.13 -0.01; Hf(s) -1.01 -2.05 0.13; N(s) 0.11 0.07 0.04"}}, "run_times": ["a search for a fragment's poses with the learned potential PET-MAD (85 atoms): 356 s on 16 vCPUs (AMD EPYC).", "a search for a step's saddles with the learned potential PET-MAD (85 atoms): 752 s on 16 vCPUs (AMD EPYC).", "rev-vdW-DF2 search for a saddle and its ends in our DFT code, with the learned potential PET-MAD choosing the steps (85 atoms): 1,691 s on 16 vCPUs (Intel Xeon).", "rev-vdW-DF2 relaxation of a slab in our DFT code (80 atoms): 41 s on 16 vCPUs (AMD EPYC).", "rev-vdW-DF2 single point on a slab in our DFT code, with a search for lower electronic states, 3 runs (80 to 85 atoms): 29 to 506 s each on 16 vCPUs (AMD EPYC).", "r²SCAN+rVV10 single point on a slab in our DFT code, with a search for lower electronic states, 2 runs (80 to 85 atoms): 399 to 758 s each on 16 vCPUs (Intel Xeon).", "optB88-vdW single point on a slab in our DFT code, with a search for lower electronic states, 2 runs (80 to 85 atoms): 127 to 164 s each on 16 vCPUs (Intel Xeon).", "RPBE single point on a slab in our DFT code, with a search for lower electronic states, 2 runs (80 to 85 atoms): 51 to 57 s each on 16 vCPUs (AMD EPYC).", "searches for saddles and their ends with a learned potential, and not DFT (85 atoms): 10 s on one shared H100.", "rev-vdW-DF2 force constants of an adsorbate by finite differences in our DFT code (85 atoms): 1,690 s on 16 vCPUs (Intel Xeon)."]}